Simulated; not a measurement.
{"formula": "HfTi5C6", "space_group": "C2/m", "property": "electric field gradients and quadrupole couplings", "method": {"name": "r²SCAN", "program": "dft", "known_error": "In our tests on 74 crystals, 83 quadrupole couplings of various elements lay typically 10% from the measured ones, and within 25% four times in five, though small ones can be far off."}, "notes": ["The gradients are for atoms at rest. Vzz is the tensor's principal value of largest size. A coupling is the size of eQVzz/h, for the isotope's tabulated quadrupole moment Q (Stone, IAEA, INDC(NDS)-0833, 2021). A site's number counts its element's sites in the structure's order.", "Spin–orbit coupling is left out, which can move the gradients at and beside Hf. In our tests it moved some heavy elements' by next to nothing, and Bi's in Bi₂Se₃ by over half."], "caution": "Some of these results are doubtful; see the notes after them.", "structure": {"cell": {"a": 5.373, "b": 9.306, "c": 5.372, "beta": 109.47}, "sites": [["Hf", "2a", 0, 0, 0], ["Ti", "2d", 0, 0.5, 0.5], ["Ti", "4g", 0, 0.3335, 0], ["Ti", "4h", 0, 0.1675, 0.5], ["C", "4i", 0.2555, 0, 0.7462], ["C", "8j", 0.2451, 0.33, 0.7453]], "relaxed_in": "r²SCAN", "starting_structure": "a calculated one from the Alexandria database"}, "values": {"sites": {"Hf": {"Vzz_1e21_V_per_m2": null}, "Ti1": {"Vzz_1e21_V_per_m2": -1.19, "asymmetry": 0.41, "Vzz_axis": "towards a neighbouring C", "isotope": "49Ti", "quadrupole_coupling_size_MHz": 7.11, "highest_NQR_line_MHz": 1.5}, "Ti2": {"Vzz_1e21_V_per_m2": 0.26, "asymmetry": 0.23, "Vzz_axis": "at 50° to its shortest bond (to C)", "isotope": "49Ti", "quadrupole_coupling_size_MHz": 1.54, "highest_NQR_line_MHz": 0.329}, "Ti3": {"Vzz_1e21_V_per_m2": 0.63, "asymmetry": 0.02, "Vzz_axis": "towards a neighbouring C", "isotope": "49Ti", "quadrupole_coupling_size_MHz": 3.75, "highest_NQR_line_MHz": 0.803}, "C1": {"Vzz_1e21_V_per_m2": -0.36, "asymmetry": 0.23}, "C2": {"Vzz_1e21_V_per_m2": -0.39, "asymmetry": 0.15}}}, "ground_state": {"method": "r²SCAN", "program": "dft", "energy_above_hull_meV_per_atom": 30, "magnetic_order": "none"}, "notes_on_the_results": {"notes": ["In 10²¹ V/m², Vzz comes out as +0.15 (asymmetry 0.70) at Hf. That isn't given as a value, since it changes much with the k-points.", "At C1 and C2, a coarser mesh of k-points may change the gradient by up to a quarter, or by 0.04 × 10²¹ V/m² where it is small."]}, "run_times": {"this_property": ["r²SCAN single point with electric field gradients, 2 runs (12 atoms): 9 s (9×9×9 k-mesh) and 18 s (1,470 k-points) on 16 vCPUs (AMD EPYC)."]}}